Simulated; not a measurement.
{"material": "amorphous SiO₂/largely crystalline HfO₂ with an oxide layer of 50% Bi and 50% Zr", "family": "dipole layers between amorphous silica and largely crystalline hafnia", "design": {"dopant": "Bi", "codopant": "Zr", "share": 50}, "added_cations_1e14_per_cm2": {"Bi": 3.63, "Zr": 3.63}, "method": "Learned potentials made this structure. NEP89 quenched the two films, and PET-MAD relaxed them, and then, with every mass set to 25 u, melted the middle of the stack at 5000 K, held it at 3200 K for 4.5 ps, cooled it to 1400 K in 9 ps and then to 100 K, and relaxed it. r²SCAN at 500 eV (PAW, Γ point, dipole correction) then relaxed it for up to 12 steps, towards 0.12 eV/Å. Atoms tagged 0 stayed where the potentials put them, and those tagged 2 moved as one body. The undoped stacks' and crystalline oxides' values were calculated beforehand in the DFT code, with the same PAW files. A threshold shift is the vacuum step of a blank, which is the same stack with a layer of HfO₂, less this stack's.", "check_against_measurements": "This method missed its check: for six elements, differences between mean shifts were 0.32 V off, where 0.25 was allowed and predicting no change gives 0.44. That supports a large change's direction, and not its size. The other quantities are unchecked. No measured shift was compared for Bi. No measured shift was compared for Zr.", "limits": "There is no silicon channel, gate metal or fixed charge, and the layer was put at the interface by hand. The potentials have no explicit long-range electrostatics. PET-MAD's energies favour large dipoles more than r²SCAN's do, so it probably exaggerates differences between layers. The slab's free faces can set its gap. The melt's height is fixed by an assumed volume for each oxide, which the added thickness mostly repeats.", "note": "This is one small glass. Its step scatters from glass to glass by 0.6 to 1.2 V, depending on the layer, so only the mean of many is a prediction. A state's shares are as the DFT code divides it among the atoms, and another division would give other shares.", "zero_of_the_shifts": "The blank only adds HfO₂ to HfO₂, which should shift nothing, yet its vacuum step lies 0.26 ± 0.05 V from that of the stack with no layer, for an unknown cause. So the zero of these shifts is unsure by about that much, and those from the blank were mostly more negative than the measured ones.", "threshold_shift_of_all_cells_V": {"mean": -0.333, "standard_error": 0.068, "cells": 127, "mean_from_the_stack_with_no_layer": -0.069}, "r2SCAN": {"vacuum_step_hafnia_less_silica_eV": -1.241, "slab_gap_eV": 4.03, "highest_filled_state_shares": {"Si": 0.01, "O": 0.81, "Hf": 0.03, "Bi": 0.14, "Zr": 0.02}, "lowest_empty_state_shares": {"Si": 0.01, "O": 0.45, "Hf": 0.08, "Bi": 0.35, "Zr": 0.1}, "threshold_shift_V": -0.453, "largest_force_left_eV_per_angstrom": 0.308, "dopants": {"Bi": {"effective_coordination_number": 4.19, "oxygen_bond_angstrom": 2.244, "share_of_its_oxygens_on_Si": 0.2, "share_of_its_oxygens_on_Hf": 0.73}, "Zr": {"effective_coordination_number": 4.22, "oxygen_bond_angstrom": 2.016, "share_of_its_oxygens_on_Si": 0.44, "share_of_its_oxygens_on_Hf": 0.44}}, "Si_O_Si_bridges": 43, "oxygens_on_one_Si": 10, "O_O_bonds": 0}, "structure_from_the_learned_potentials": {"cell_angstrom": [10.5, 10.5, 29.0], "elements": "Si O O O O O Si O O O O O Si Si O Si O O O Si O O O Si O Si Si Si O O Si Si O Si Si Si O O O Si Si O Si O O Si O O O O O Si O Si O O O O Si O Si O Si O O O O O O O O O O O O O O O Hf Hf O O O O O Hf Hf Hf Hf O O O O O O O Hf O Hf Hf O Hf O Hf Hf O O O O O Hf O O O O O O Hf O O O Hf O O Hf Hf O Hf O O Hf O Hf Hf O Hf O O O O O O Hf Hf Bi Zr O O O O O Bi O O Zr O O Zr O Bi Bi O Zr O O O", "tags": "1101111100111111100001001000011101100010000010000010101010100010111001111112221212212121112122112122222122211121121221121211111222122122111222111111111111111111111111", "positions_angstrom": [[9.982, 2.582, 11.207], [0.384, 10.345, 13.886], [5.498, 1.942, 7.636], [5.776, 7.358, 11.468], [3.638, 3.51, 18.332], [3.52, 7.844, 9.977], [3.13, 6.312, 9.496], [8.288, 10.189, 13.715], [8.62, 5.064, 6.537], [3.021, 6.167, 7.843], [3.023, 3.502, 11.204], [9.472, 1.984, 14.723], [4.921, 8.461, 10.536], [3.758, 10.25, 12.935], [4.5, 5.537, 10.013], [5.593, 3.679, 13.293], [9.534, 5.841, 11.273], [2.45, 4.68, 5.634], [6.457, 4.384, 7.865], [3.416, 8.642, 6.098], [3.221, 0.674, 7.276], [8.404, 5.75, 9.008], [1.993, 8.897, 6.894], [6.089, 3.212, 6.814], [8.762, 3.609, 18.323], [8.752, 9.887, 7.159], [2.376, 6.126, 6.328], [6.188, 8.374, 7.648], [5.011, 3.895, 5.811], [4.021, 1.612, 9.771], [1.087, 8.872, 13.795], [3.864, 2.152, 11.312], [9.232, 0.253, 5.859], [8.44, 5.004, 10.462], [9.58, 0.767, 13.684], [0.744, 7.982, 7.42], [3.233, 3.182, 7.629], [9.786, 8.64, 7.331], [0.868, 7.681, 9.01], [7.53, 5.58, 7.652], [8.826, 3.444, 6.438], [0.48, 1.343, 7.477], [0.002, 1.269, 5.917], [3.533, 9.895, 5.067], [1.933, 5.709, 10.504], [3.462, 3.5, 6.03], [7.404, 2.807, 5.966], [4.726, 8.61, 7.031], [8.807, 0.345, 8.478], [3.287, 2.171, 5.123], [9.53, 1.433, 12.212], [3.953, 1.818, 8.178], [0.549, 3.62, 11.798], [2.821, 0.724, 5.67], [0.771, 8.167, 12.367], [9.991, 2.781, 5.51], [5.24, 2.56, 12.123], [9.069, 2.975, 7.98], [5.516, 5.732, 11.261], [6.768, 6.92, 7.23], [9.789, 1.638, 8.537], [0.836, 6.633, 6.49], [1.891, 4.525, 11.695], [7.237, 9.408, 6.985], [4.646, 9.595, 11.667], [0.069, 1.812, 9.918], [8.733, 3.429, 10.626], [3.229, 7.18, 5.416], [1.272, 0.677, 5.156], [6.936, 5.094, 10.992], [3.064, 1.015, 12.152], [5.928, 8.689, 9.262], [6.302, 5.391, 20.081], [0.979, 5.296, 20.096], [8.95, 1.842, 20.222], [10.086, 5.367, 23.884], [2.029, 5.372, 23.923], [7.597, 3.624, 22.115], [2.374, 1.915, 18.793], [0.881, 0.117, 23.504], [5.946, 4.42, 17.832], [10.123, 3.616, 21.926], [2.03, 8.866, 23.923], [2.842, 5.242, 16.379], [4.83, 5.378, 23.865], [10.374, 0.13, 19.812], [3.461, 8.871, 22.388], [10.258, 3.61, 19.804], [2.38, 5.263, 18.563], [0.985, 8.858, 19.899], [4.832, 1.878, 23.866], [9.135, 7.047, 18.141], [10.123, 7.118, 21.927], [4.872, 7.123, 21.906], [0.965, 1.902, 20.226], [6.212, 2.02, 19.618], [8.714, 5.374, 22.411], [4.0, 6.738, 18.149], [8.713, 1.874, 22.41], [0.881, 7.119, 23.505], [7.599, 7.126, 22.115], [6.122, 0.126, 23.498], [4.831, 8.876, 23.862], [9.344, 6.97, 15.783], [0.882, 3.618, 23.505], [2.343, 0.118, 22.105], [4.871, 3.622, 21.91], [8.99, 8.8, 20.215], [8.575, 7.086, 13.962], [1.131, 3.559, 18.241], [6.123, 3.625, 23.498], [2.146, 2.506, 15.292], [3.768, 8.867, 20.085], [7.271, 5.376, 23.928], [3.752, 1.866, 20.323], [2.345, 3.622, 22.108], [10.086, 8.875, 23.882], [7.78, 8.838, 18.528], [0.562, 7.955, 15.044], [2.033, 1.868, 23.923], [3.808, 0.444, 18.2], [6.123, 7.126, 23.495], [8.97, 5.403, 20.214], [3.69, 5.363, 20.24], [5.181, 7.142, 19.808], [7.719, 5.43, 18.496], [7.924, 5.466, 16.321], [3.462, 1.871, 22.391], [7.273, 1.878, 23.933], [7.595, 0.128, 22.116], [5.065, 3.736, 19.746], [7.27, 8.877, 23.929], [3.461, 5.373, 22.39], [5.113, 0.144, 19.693], [2.342, 7.121, 22.103], [8.713, 8.877, 22.409], [6.283, 8.889, 20.002], [1.208, 0.33, 18.237], [7.129, 3.672, 13.815], [4.87, 0.124, 21.909], [10.09, 1.868, 23.879], [10.121, 0.115, 21.924], [10.428, 7.06, 19.777], [7.789, 1.707, 18.388], [5.057, 5.828, 16.504], [8.378, 3.587, 15.393], [7.408, 2.252, 16.479], [4.626, 0.439, 14.137], [6.13, 8.594, 14.122], [6.522, 10.472, 18.087], [2.093, 5.08, 13.188], [6.843, 10.063, 15.41], [5.089, 5.126, 12.686], [8.679, 8.539, 11.129], [10.337, 7.574, 10.776], [2.702, 9.241, 13.653], [9.018, 0.083, 18.3], [1.665, 4.408, 15.039], [8.144, 8.616, 16.365], [2.401, 8.923, 18.263], [4.076, 1.859, 15.698], [6.535, 7.161, 18.177], [7.608, 8.279, 12.834], [4.66, 3.574, 14.627], [10.248, 4.915, 15.396], [1.264, 6.917, 18.19]]}, "structure_after_r2SCAN": {"cell_angstrom": [10.5, 10.5, 29.0], "elements": "Si O O O O O Si O O O O O Si Si O Si O O O Si O O O Si O Si Si Si O O Si Si O Si Si Si O O O Si Si O Si O O Si O O O O O Si O Si O O O O Si O Si O Si O O O O O O O O O O O O O O O Hf Hf O O O O O Hf Hf Hf Hf O O O O O O O Hf O Hf Hf O Hf O Hf Hf O O O O O Hf O O O O O O Hf O O O Hf O O Hf Hf O Hf O O Hf O Hf Hf O Hf O O O O O O Hf Hf Bi Zr O O O O O Bi O O Zr O O Zr O Bi Bi O Zr O O O", "tags": "1101111100111111100001001000011101100010000010000010101010100010111001111112221212212121112122112122222122211121121221121211111222122122111222111111111111111111111111", "positions_angstrom": [[9.937, 2.592, 11.15], [0.527, 10.502, 13.834], [5.498, 1.942, 7.636], [5.752, 7.37, 11.344], [3.314, 3.478, 17.824], [3.492, 7.855, 9.937], [3.102, 6.325, 9.484], [8.454, 10.262, 13.668], [8.62, 5.064, 6.537], [3.021, 6.167, 7.843], [2.947, 3.456, 11.035], [9.743, 2.203, 14.62], [4.894, 8.484, 10.476], [3.717, 10.242, 12.842], [4.471, 5.531, 9.944], [5.516, 3.69, 13.153], [9.525, 5.784, 11.275], [2.45, 4.68, 5.634], [6.457, 4.384, 7.865], [3.416, 8.642, 6.098], [3.221, 0.674, 7.276], [8.42, 5.757, 8.995], [1.993, 8.897, 6.894], [6.089, 3.212, 6.814], [8.45, 3.55, 17.64], [8.752, 9.887, 7.159], [2.376, 6.126, 6.328], [6.188, 8.374, 7.648], [5.011, 3.895, 5.811], [4.007, 1.532, 9.746], [1.07, 8.962, 13.7], [3.797, 2.12, 11.246], [9.232, 0.253, 5.859], [8.415, 4.998, 10.44], [9.693, 0.883, 13.662], [0.744, 7.982, 7.42], [3.233, 3.182, 7.629], [9.786, 8.64, 7.331], [0.917, 7.637, 8.985], [7.53, 5.58, 7.652], [8.826, 3.444, 6.438], [0.48, 1.343, 7.477], [0.002, 1.269, 5.917], [3.533, 9.895, 5.067], [1.923, 5.738, 10.552], [3.462, 3.5, 6.03], [7.404, 2.807, 5.966], [4.726, 8.61, 7.031], [8.807, 0.345, 8.478], [3.287, 2.171, 5.123], [9.492, 1.47, 12.177], [3.953, 1.818, 8.178], [0.497, 3.617, 11.742], [2.821, 0.724, 5.67], [0.61, 8.309, 12.291], [9.991, 2.781, 5.51], [5.17, 2.547, 12.023], [9.069, 2.975, 7.98], [5.5, 5.766, 11.17], [6.768, 6.92, 7.23], [9.789, 1.638, 8.537], [0.836, 6.633, 6.49], [1.871, 4.469, 11.658], [7.237, 9.408, 6.985], [4.586, 9.651, 11.55], [0.074, 1.793, 9.91], [8.689, 3.413, 10.556], [3.229, 7.18, 5.416], [1.272, 0.677, 5.156], [6.9, 5.077, 10.926], [2.979, 1.022, 12.117], [5.917, 8.744, 9.229], [5.936, 5.32, 19.521], [0.652, 5.216, 19.532], [8.602, 1.833, 19.651], [9.723, 5.291, 23.295], [1.666, 5.297, 23.334], [7.234, 3.549, 21.526], [2.0, 1.854, 18.017], [0.518, 0.041, 22.915], [5.65, 4.31, 17.228], [9.761, 3.54, 21.338], [1.667, 8.79, 23.334], [2.518, 5.096, 15.899], [4.468, 5.303, 23.276], [10.08, 0.048, 19.232], [3.099, 8.796, 21.8], [9.93, 3.558, 19.197], [2.062, 5.223, 18.006], [0.666, 8.767, 19.274], [4.469, 1.802, 23.278], [8.793, 6.971, 17.715], [9.76, 7.043, 21.338], [4.509, 7.048, 21.318], [0.609, 1.866, 19.505], [5.833, 1.964, 19.052], [8.351, 5.298, 21.822], [3.647, 6.663, 17.559], [8.351, 1.799, 21.822], [0.519, 7.043, 22.917], [7.236, 7.05, 21.527], [5.759, 0.051, 22.91], [4.468, 8.8, 23.274], [9.328, 6.942, 15.554], [0.52, 3.542, 22.917], [1.98, 0.043, 21.516], [4.508, 3.546, 21.322], [8.676, 8.733, 19.685], [8.692, 7.129, 13.691], [0.765, 3.566, 17.55], [5.761, 3.55, 22.909], [2.195, 2.181, 15.621], [3.399, 8.81, 19.451], [6.908, 5.3, 23.339], [3.338, 1.732, 19.694], [1.983, 3.546, 21.52], [9.724, 8.799, 23.294], [7.441, 8.757, 18.057], [0.536, 8.089, 14.962], [1.67, 1.792, 23.334], [3.502, 0.388, 17.53], [5.761, 7.05, 22.906], [8.621, 5.278, 19.648], [3.344, 5.326, 19.679], [4.804, 7.091, 19.226], [7.347, 5.391, 17.973], [7.701, 5.505, 15.87], [3.1, 1.795, 21.802], [6.911, 1.802, 23.344], [7.232, 0.052, 21.528], [4.72, 3.672, 19.218], [6.908, 8.802, 23.34], [3.099, 5.298, 21.802], [4.709, 0.062, 19.137], [1.98, 7.046, 21.515], [8.35, 8.801, 21.821], [5.917, 8.825, 19.496], [0.868, 0.203, 17.623], [7.059, 3.657, 13.623], [4.507, 0.049, 21.321], [9.728, 1.792, 23.291], [9.759, 0.039, 21.335], [10.116, 6.99, 19.256], [7.455, 1.624, 17.902], [4.671, 5.66, 15.858], [8.267, 3.628, 15.246], [7.223, 2.038, 15.942], [4.566, 0.404, 14.059], [6.163, 8.644, 13.647], [6.188, 10.406, 17.59], [2.07, 4.796, 13.214], [6.738, 10.058, 15.081], [5.021, 5.148, 12.573], [8.67, 8.457, 10.8], [10.346, 7.488, 10.696], [2.699, 9.165, 13.513], [8.684, 0.019, 17.791], [1.327, 3.917, 14.894], [7.979, 8.549, 16.001], [2.037, 8.823, 17.556], [4.285, 1.832, 15.716], [6.202, 7.105, 17.666], [7.816, 8.437, 12.635], [4.538, 3.603, 14.457], [10.094, 4.931, 15.188], [0.857, 6.823, 17.555]]}, "run_times": ["melt and quench of 2 cells with the learned potential PET-MAD, 64 runs (166 atoms): 2,964 to 5,564 s each on 4 vCPUs (AMD EPYC).", "r²SCAN relaxation, 128 runs (166 atoms): 110 to 725 s each on 16 vCPUs (AMD EPYC, Intel Xeon).", "HSE06 single point, 4 runs (166 atoms): 494 to 808 s each on 16 vCPUs (AMD EPYC, Intel Xeon)."]}